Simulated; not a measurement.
{"formula": "GaBr3", "space_group": "P2_1/c", "property": "relaxed structure and ground state", "method": {"name": "OFR2", "program": "VASP 6.6.1", "in_general": "The crystal is relaxed with density functional theory in VASP, a plane-wave PAW code, using OFR2, a meta-GGA functional that takes the density's Laplacian in place of the orbitals' kinetic energy, with spin. DFT starts from a learned potential's guess (PET-MAD or PET-OMat) where that lies near the starting structure, and from the starting structure too where the guess goes far. A few collinear magnetic orders are tried wherever a moment survives, and the relaxation keeps the starting symmetry unless such an order lowers it. All this is at 0 K, for perfectly ordered crystals, without zero-point energy, spin–orbit coupling, a Hubbard U or long-range dispersion forces. VASP gives the energies, forces and stresses, and our own optimiser moves the atoms and the cell, with the stress corrected for the finite cutoff. In our tests 14 of 17 magnets with up to four atoms gave a result, for 4 to 38 core-hours each, and most larger ones hadn't after three hours on 16 CPUs. Its stress missed its energy's slope by enough to move the volumes of elemental H, Mn and Fe by 4 to 5%, and its forces on Zr were noisy by up to 0.08 eV/Å. Two elements that it doesn't take here converged in it to energies that seem too low by over 0.1 eV per atom, and a compound could do the same.", "caveats": ["In our tests this functional took one or more elements, which it isn't run on, to energies that seem too low by over 0.1 eV per atom. A compound could do the same."]}, "values": {"volume_Å3_per_atom": 31.99, "density_g_per_cm3": 4.02, "formation_energy_eV_per_atom": -0.824, "band_gap_eV": 3.32, "least_direct_gap_eV": 3.33, "magnetic_order": "none"}, "structure": {"cell": {"a": 8.815, "b": 5.583, "c": 10.921, "beta": 107.76}, "sites": [["Ga", "4e", 0.2011, 0.0016, 0.0496], ["Br", "4e", 0.0008, 0.7254, 0.3838], ["Br", "4e", 0.3293, 0.2468, 0.4511], ["Br", "4e", 0.3312, 0.7477, 0.7116]], "relaxed_in": "OFR2", "starting_structure": "a measured one from the Crystallography Open Database", "before_relaxation": {"space_group": "P2_1/c", "cell": {"a": 8.874, "b": 5.637, "c": 11.006, "beta": 107.81}, "sites": [["Ga", "4e", 0.2005, 0.0022, 0.0496], ["Br", "4e", 0.0014, 0.7233, 0.385], ["Br", "4e", 0.3276, 0.2485, 0.4531], ["Br", "4e", 0.3297, 0.7439, 0.7096]]}}, "measured": ["Measured at an unlisted temperature: a = 8.874 Å, b = 5.637 Å, c = 11.006 Å and β = 107.81° (Zeitschrift für Kristallographie 219, 88, 2004; COD 8103998). The relaxed volume is 2.4% smaller. In the measured cell, the relaxed fractional coordinates put every atom within 0.04 Å of its measured place."], "notes_on_the_results": {"notes": ["Relaxed GaBr₃: space group P2_1/c, 16 atoms in the primitive cell, 31.99 Å³ per atom, 4.02 g/cm³", "Neighbours: Ga has 4 Br (2 at 2.27 and 2 at 2.46 Å) [GaBr₄ tetrahedron, angles 93 to 123°]. Br1 has 2 Ga at 2.46 Å (87° apart). Br2 has 1 Ga at 2.27 Å. Br3 has 1 Ga at 2.27 Å. The shortest Ga–Ga distance is 3.38 Å.", "The strongest bonds, judged by their lengths, form separate Ga₂Br₆ groups, and the shortest contact between those is Br–Br at 3.81 Å.", "Formation energy: −0.824 eV per atom, from α-Ga (space group Cmce) and solid Br₂ (space group Cmce).", "Magnetism: no moments survive from a start with parallel spins.", "Band gap (OFR2): 3.32 eV, indirect, from a point near k = (0.29, 0.33, 0.37) to Γ. The least direct gap is 3.33 eV, at Γ. Here k is in the reciprocal axes of the conventional cell."]}, "run_times": {"this_calculation": ["VASP, OFR2 single point (16 atoms, 12 k-points, spin-polarised, light settings): 2.1 min on 16 vCPUs (AMD EPYC).", "The learned potential PET-OMat, finite-difference Hessian to precondition DFT's relaxation, 2 runs (16 atoms): 9 to 12 s each on 4 vCPUs (AMD EPYC).", "VASP, OFR2 relaxation, 2 runs (16 atoms): 7.2 min (36 k-points, 3 steps) and 18 min (12 k-points, 5 steps) on 16 vCPUs (AMD EPYC).", "VASP, OFR2 single point with band energies (16 atoms, 24 k-points, bands at 101 k-points): 7.6 min on 16 vCPUs (AMD EPYC).", "Together these used 9.4 vCPU-hours."]}}